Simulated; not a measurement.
{"formula": "SrB12H12", "space_group": "P31c", "property": "second-order optical susceptibility", "method": {"name": "r²SCAN perturbation theory to third order, for the electrons at low frequency with the ions held", "program": "The DFT code, with our own scripts for the figures over directions", "known_error": "In our tests on 17 crystals with gaps over 1.5 eV in r²SCAN, a main entry was typically 15% from the one measured with infrared light and at worst 3 times it, in NaNO₂, and small entries were far rougher."}, "notes": ["The response has local fields but no excitons, and keeps r²SCAN's own gap, which is about 6.4 eV on its k-mesh, though a mesh can miss the band edges.", "d is half of χ⁽²⁾, in Voigt's notation with x along a and z along c. Symmetry, and Kleinman's at low frequency, gives the entries that aren't listed, and all change sign in the inverted crystal.", "A powder's d is Kurtz and Perry's root mean square over orientations, which ignores phase matching. The largest d is a size, without its sign.", "Miller's ratio is the powder's d over the cube of the mean linear susceptibility.", "The groups that contain hydrogen are held in one orientation here. In a real crystal such groups often turn or are disordered, which can average their share of the effect away.", "The remaining notes are on the crystal's structure and ground state.", "The gap in r²SCAN is typically 20 to 30% too narrow, by our tests."], "values": {"powder_d_pm_per_V": 1.89, "largest_d_with_pump_and_harmonic_polarised_alike_pm_per_V": 3.51, "light_polarised_for_that_d": "along c", "d_pm_per_V": {"d33": 3.51, "d31": -1.72, "d11": 0.1}, "refractive_indices_for_light_polarised": {"across c": 1.713, "along c": 1.723}, "miller_ratio_pm_per_V": 0.256}, "structure": {"cell": {"a": 7.039, "c": 11.436}, "sites": [["Sr", "2b", "1/3", "2/3", -0.0002], ["B", "6c", 0.0724, 0.4723, 0.3441], ["B", "6c", 0.137, 0.7327, 0.4003], ["B", "6c", 0.1721, 0.5451, 0.4888], ["B", "6c", 0.2128, 0.7084, 0.2552], ["H", "6c", 0.0005, 0.7801, 0.9217], ["H", "6c", 0.0614, 0.4585, 0.573], ["H", "6c", 0.1119, 0.4466, 0.8207], ["H", "6c", 0.1266, 0.7392, 0.1727]], "relaxed_in": "r²SCAN", "starting_structure": "a calculated one from the Materials Project"}, "ground_state": {"method": "r²SCAN", "program": "dft", "energy_above_hull_meV_per_atom": 0, "magnetic_order": "none"}, "run_times": {"this_property": ["r²SCAN DFPT Raman tensors and χ⁽²⁾ with their ground state (50 atoms, 18 k-points, further k-points of its own for the field's response): 1.9 min on 16 vCPUs (AMD EPYC)."]}}